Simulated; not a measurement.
{"formula": "La2Mg3Rh2", "space_group": "C2/m", "property": "relaxed structure and formation energy", "method": {"name": "r²SCAN", "program": "dft", "known_error": "On alloys and other crystals with few anions or none in our tests, it missed measured formation enthalpies by 0.05 eV per atom and volumes by 1.5% on average. Its competing phases and elements may have used any of our builds. Put on one zero, their energies agreed within 0.13 meV per atom in nine of ten, but about one magnetic run in fifty ended in another state."}, "notes": ["A learned potential took the relaxation's first steps, and DFT finished it. No distortion of lower symmetry was looked for, except any that an order of spins or orbitals brings, so the crystal may be unstable against one.", "The hull is built from a list of measured and predicted phases of these elements, in the same method. Most of those were relaxed by a learned potential and then loosely by DFT, which in a few left the potential's cell as it was.", "In our tests the cohesive energies of 22 transition metals missed by 0.4 eV per atom on average, and a compound carries its elements' errors in proportion.", "The states at the Fermi level are averaged over about 0.1 eV.", "A label such as Mg1 counts that element's sites, in the structure's order.", "The formation energy is relative to double hcp La, hcp Mg and fcc Rh.", "Our list of phases has no other structure of this formula, so none was compared."], "values": {"formation_energy_eV_per_atom": -0.515, "energy_above_hull_meV_per_atom": 25, "cohesive_energy_eV_per_atom": 3.93, "band_gap_eV": 0.0, "states_at_fermi_level_per_eV_per_atom": 0.49, "unenhanced_sommerfeld_coefficient_mJ_per_K2_per_mol_of_atoms": 1.16, "density_g_per_cm3": 5.76, "volume_Å3_per_atom": 22.94, "magnetic_order": "none", "dimensions_of_bonding": 3, "is_polar": false, "nearest_neighbours_Å": {"Mg–Rh": 2.71, "La–Rh": 2.95}, "neighbours": {"La": "4 Rh (2 at 2.95, 1 at 3.21 and 1 at 3.22 Å), 8 Mg at 3.30 to 3.55 Å and 2 La at 3.86 Å", "Mg1": "4 Rh at 2.71 Å, 2 Mg at 3.15 Å and 6 La (4 at 3.43 and 2 at 3.45 Å) [distorted icosahedron]", "Mg2": "3 Rh (2 at 2.84 and 1 at 2.91 Å), 4 Mg (2 at 3.01, 1 at 3.15 and 1 at 3.48 Å) and 5 La (1 at 3.30, 2 at 3.42 and 2 at 3.55 Å) [distorted cuboctahedron]", "Rh": "5 Mg (2 at 2.71, 2 at 2.84 and 1 at 2.91 Å) and 4 La (2 at 2.95, 1 at 3.21 and 1 at 3.22 Å)"}, "shortest_distances_of_other_pairs_Å": {"Rh–Rh": 3.45}, "lowest_mixture_of_other_formulas": [{"formula": "LaMgRh", "space_group": "Pnma", "share_of_atoms": 0.714, "formation_energy_eV_per_atom": -0.62, "structure_is_from": "the Materials Project"}, {"formula": "LaMg4Rh", "space_group": "Pmma", "share_of_atoms": 0.286, "formation_energy_eV_per_atom": -0.338, "structure_is_from": "Alexandria"}], "energy_above_that_mixture_meV_per_atom": 25}, "structure": {"cell": {"a": 10.589, "b": 4.188, "c": 7.836, "beta": 112.48}, "sites": [["La", "4i", 0.3517, 0, 0.2162], ["Mg", "2a", 0, 0, 0], ["Mg", "4i", 0.1397, 0, 0.4345], ["Rh", "4i", 0.3505, 0, 0.8059]], "relaxed_in": "r²SCAN", "before_relaxation": {"source": "a calculated one from the Alexandria database", "space_group": "C2/m", "cell": {"a": 10.558, "b": 4.234, "c": 7.796, "beta": 112.2}, "sites": [["La", "4i", 0.3532, 0, 0.2156], ["Mg", "2a", 0, 0, 0], ["Mg", "4i", 0.1391, 0, 0.4362], ["Rh", "4i", 0.3504, 0, 0.8062]]}}, "notes_on_the_results": {"notes": ["The relaxed crystal is itself among the listed phases, one from Alexandria.", "No lower state came from starting with parallel or opposed spins."]}, "run_times": {"relaxation_and_ground_state": ["The learned potential PET-MAD, first guess at the structure, which DFT may not use (7 atoms): 14 s on 4 vCPUs (AMD EPYC).", "r²SCAN single point, 7 runs (7 atoms): from 10 s (240 k-points, light settings) to 29 s (240 k-points, spin-polarised, light settings) on 4 vCPUs (AMD EPYC), summing to 2.0 min.", "r²SCAN single point, 5 runs: from 8 s (7 atoms, 576 k-points) to 18 s (14 atoms, 120 k-points, spin-polarised, light settings) on 16 vCPUs (AMD EPYC), summing to 70 s.", "r²SCAN relaxation (7 atoms, 240 k-points, 6 steps): 10 s on 16 vCPUs (AMD EPYC).", "r²SCAN single point with band energies (7 atoms, 288 k-points, bands at 424 k-points): 14 s on 16 vCPUs (AMD EPYC).", "Together these used 34 vCPU-minutes."]}}